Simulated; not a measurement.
{"formula": "K3Ce3MgSe8", "space_group": "R-3m", "property": "electric field gradients and quadrupole couplings", "method": {"name": "r²SCAN+rVV10", "program": "dft", "known_error": "In our tests on 74 crystals, none a known magnet or with a U, 83 quadrupole couplings lay typically 10% from the measured ones, but small ones can be far off, and in four salts with nearly degenerate d orbitals Fe's Mössbauer splittings were mostly 1.6 to 3 times too large."}, "notes": ["The gradients are for atoms at rest. Vzz is the tensor's principal value of largest size. A coupling is the size of eQVzz/h, for the isotope's tabulated quadrupole moment Q (Stone, IAEA, INDC(NDS)-0833, 2021). A site's number counts its element's sites in the structure's order.", "Spin–orbit coupling is left out, which can move the gradients at and beside Ce. In our tests it moved some heavy elements' by next to nothing, and Bi's in Bi₂Se₃ by over half.", "The gradients are those of the magnetic state, whose order, uneven filling of the orbitals or slight distortion can give a site a gradient or an asymmetry that the structure's symmetry forbids. Where it makes a site's atoms differ, the largest is given. An NQR line leaves out the hyperfine field of that order, which would split it.", "The remaining notes are on the crystal's structure and ground state.", "r²SCAN leaves the 4f electron of trivalent Ce at the Fermi level, which can make an insulator a metal. A partly filled 4f shell has several states in r²SCAN, and a calculation can end in one that is up to 0.1 eV per atom above the lowest.", "r²SCAN+rVV10 can give a metal moments that are too large, or that the real one lacks, and can choose the wrong order."], "caution": "Some of these results are doubtful; see the notes after them.", "values": {"sites": {"K": {"Vzz_1e21_V_per_m2": -1.39, "asymmetry": 0.43, "isotope": "39K", "quadrupole_coupling_size_MHz": 2.03, "highest_NQR_line_MHz": 1.05}, "Ce": {"Vzz_1e21_V_per_m2": null}, "Mg": {"Vzz_1e21_V_per_m2": 0.09, "asymmetry": 0.0, "Vzz_axis": "along c", "isotope": "25Mg", "quadrupole_coupling_size_MHz": 0.418, "highest_NQR_line_MHz": 0.125}, "Se1": {"Vzz_1e21_V_per_m2": 0.86, "asymmetry": 0.0}, "Se2": {"Vzz_1e21_V_per_m2": -1.28, "asymmetry": 0.45}}}, "structure": {"cell": {"a": 8.382, "c": 22.835}, "sites": [["K", "9d", 0.5, 0, 0.5], ["Ce", "9e", 0.5, 0, 0], ["Mg", "3a", 0, 0, 0], ["Se", "6c", 0, 0, 0.2624], ["Se", "18h", 0.164, 0.836, 0.0666]], "relaxed_in": "r²SCAN+rVV10", "starting_structure": "a calculated one from the Alexandria database"}, "ground_state": {"method": "r²SCAN+rVV10", "program": "dft", "energy_above_hull_meV_per_atom": 67, "magnetic_order": "ferromagnetic", "kind_of_order_is_decided_in_this_method": false}, "notes_on_the_results": {"notes": ["In 10²¹ V/m², Vzz comes out as +6.23 (asymmetry 0.52) at Ce. That isn't given as a value, since the f shell may be partly filled, and this calculation can't be relied on for which of its orbitals are filled.", "At K, Se1 and Se2, a coarser mesh of k-points may change the gradient by up to a quarter, or by 0.04 × 10²¹ V/m² where it is small.", "The remaining notes are on the crystal's structure and ground state.", "The magnetic order is undecided, since the lowest states are too close to rank with confidence.", "The ground state's Fermi level lies less than 0.1 eV above a gap of about 0.7 eV, with 1 electron between them for every 15 atoms, and less than 0.1 eV below a gap of about 0.4 eV, with 2 holes between them for every 15 atoms."]}, "run_times": {"this_property": ["r²SCAN+rVV10 single point with electric field gradients, 2 runs (15 atoms, spin-polarised): 3.5 min (6×6×6 k-mesh) and 17 min (432 k-points) on 16 vCPUs (Intel Xeon)."]}}